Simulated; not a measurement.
{"formula": "Li3VO4", "space_group": "Pmn2_1", "property": "Bader charges", "method": {"name": "r²SCAN, with Bader's analysis of the density", "program": "our DFT code", "known_error": "In our tests on over 100 crystals, our DFT code's and VASP's mean charges of an element differed by 0.01 e in the median, and by about 0.3 e at most, in perchlorates, where our DFT code's match a calculation with all the electrons."}, "notes": ["A Bader charge is not an oxidation state: in a salt it's usually smaller, and in an alloy it also counts how the atoms share the space.", "Our own script averages the atoms' charges, and gives any maximum of the density on a bond between two like atoms of a non-metal or metalloid to those atoms.", "The remaining notes are on the crystal's structure and ground state.", "In a chromate or an alkali metal's vanadate, the gap in r²SCAN can be too wide, as four were by 15 to 23% in our tests."], "structure": {"cell": {"a": 6.286, "b": 5.413, "c": 4.923}, "sites": [["Li", "2a", 0, 0.1675, 0], ["Li", "4b", 0.2475, 0.3322, 0.4996], ["V", "2a", 0, 0.8303, 0.4907], ["O", "2a", 0, 0.1313, 0.5988], ["O", "2a", 0, 0.8274, 0.1436], ["O", "4b", 0.2247, 0.6802, 0.6005]], "relaxed_in": "r²SCAN", "starting_structure": "a measured one from the Crystallography Open Database"}, "values": {"mean_charges_e": {"Li": 0.9, "V": 2.26, "O": -1.24}, "mean_basin_volumes_Å3": {"Li": 3.0, "V": 7.3, "O": 16.8}}, "ground_state": {"method": "r²SCAN", "program": "our DFT code", "energy_above_hull_meV_per_atom": 0, "magnetic_order": "none"}, "run_times": {"this_property": ["Our DFT code, r²SCAN single point with Bader charges (16 atoms, 240 k-points): 20 s on 4 vCPUs (AMD EPYC)."]}}